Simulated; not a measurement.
{"series": "Knocking S, kicked without its ligands, off a monolayer of MoS₂, along the normal, after a modification (8 in the cell, or 5.7 per nm²)", "what_changes": "the modifier, and with it the site", "about": "These values are gathered from the members' own records, and the series may have further members that aren't given here. A pair of members is compared in the methods that have both. The methods disagree on it if two put it in opposite orders, each by more than any stated margin, and it's otherwise too close to tell if one is within that margin. Signs are counted likewise. A percentage is null where the mean size is within the margin. Agreement between methods doesn't show that they're right.", "quantities": [{"quantity": "the frozen removal energy, in eV", "methods_and_checks": ["In VASP, on few k-points. The energy to take the kicked atoms far away with every atom frozen, theirs and the slab's, as single points on the r²SCAN structure. The slab and the free atoms are each neutral, and each the lowest that a few starting spins led to. The other methods start from r²SCAN's electronic states, and only rVV10 has long-range dispersion. Nothing relaxes, so it's more than a desorption energy. It can't be measured."], "members": [{"member": "S replaced by 2 O: S from atom 24, with 4 bonds to O", "note": "Its own record lists doubts.", "r²SCAN": 14.97, "r²SCAN+rVV10": 15.1, "PBEsol": 15.89, "RPBE": 13.79, "HSE06": 15.69}, {"member": "added F: S from atom 39, with 3 bonds to F, Mo and S", "note": "Its own record lists doubts.", "r²SCAN": 7.33, "r²SCAN+rVV10": 7.44, "PBEsol": 8.15, "RPBE": 6.72, "HSE06": 7.14}], "agreement": {"margin": 0.1, "all methods": {"on_each_member's_sign": {"agree": 2, "disagree": 0}, "on_each_pair's_order": {"agree": 1, "disagree": 0}}, "r²SCAN+rVV10 against r²SCAN": {"on_each_member's_sign": {"agree": 2, "disagree": 0}, "on_each_pair's_order": {"agree": 1, "disagree": 0}, "mean_difference": 0.12, "mean_absolute_difference_as_percent_of_the_mean_size": 1.1, "mean_absolute_difference_in_changes_between_members_as_percent_of_their_mean_size": 0.3}, "PBEsol against r²SCAN": {"on_each_member's_sign": {"agree": 2, "disagree": 0}, "on_each_pair's_order": {"agree": 1, "disagree": 0}, "mean_difference": 0.87, "mean_absolute_difference_as_percent_of_the_mean_size": 7.8, "mean_absolute_difference_in_changes_between_members_as_percent_of_their_mean_size": 1.3}, "RPBE against r²SCAN": {"on_each_member's_sign": {"agree": 2, "disagree": 0}, "on_each_pair's_order": {"agree": 1, "disagree": 0}, "mean_difference": -0.895, "mean_absolute_difference_as_percent_of_the_mean_size": 8.0, "mean_absolute_difference_in_changes_between_members_as_percent_of_their_mean_size": 7.5}, "HSE06 against r²SCAN": {"on_each_member's_sign": {"agree": 2, "disagree": 0}, "on_each_pair's_order": {"agree": 1, "disagree": 0}, "mean_difference": 0.265, "mean_absolute_difference_as_percent_of_the_mean_size": 4.1, "mean_absolute_difference_in_changes_between_members_as_percent_of_their_mean_size": 11.9}}}]}